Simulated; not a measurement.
{"series": "the passivants of one O vacancy (at O130, a vacancy of O) in a stack of amorphous HfO₂ on amorphous In₂O₃, by the passivant", "what_changes": "the passivant", "about": "These values are gathered from the members' own records, and the series may have further members that aren't given here. A pair of members is compared in the methods that have both. The methods disagree on it if two put it in opposite orders, each by more than any stated margin, and it's otherwise too close to tell if one is within that margin. Signs are counted likewise. A percentage is null where the mean size is within the margin. Agreement between methods doesn't show that they're right.", "quantities": [{"quantity": "the binding energy against the free atoms or radicals, in eV, with the Fermi level at mid-gap in amorphous In₂O₃", "methods_and_checks": ["Plane-wave PAW DFT, with waves that fade out about a cutoff of 510 eV and end at 561, the one k-point (¼, ¼, ¼) and 0.01 eV of Gaussian smearing. The meta-GGA r²SCAN and the screened hybrid HSE06 each relaxed all the atoms, at a fixed lattice. The learned potential PET-MAD proposed the forms. Each defect is in its lowest held charge, and a group such as OH is whole unless a note says otherwise. A layer's band edges are calculated apart, in the same functional on a k-mesh, and lined up by the potential at its inner atoms. They are the bulk material's, and lack a thin layer's confinement, though a monolayer's are those of the lone sheet. A crystal's have r²SCAN's shift from spin–orbit coupling, which nothing else has, and a glass's lie in the tails of its bands. Against 10 measured activation energies of H₂'s reaction with dangling bonds and of the H's loss, with zero-point terms, HSE06 was 0.35 eV off on average (16% of their size). That missed our marks, but beat predicting no change between like cases. The others' mean misses were: HISS 0.36 eV (17%), r²SCAN 0.39 eV (18%). At the Si and Ge of a channel, its barriers counted from H₂ in the gas were on average 0.33 eV too low (21%), and its energies to free an H atom 0.48 eV too high (18%). Some of the measured barriers count from H₂ dissolved in the oxide, which could move that first error by 0.1 eV (6%) either way. Those are all in Si, SiGe, SiC or SiO₂, and no other material's, passivant's or step's energy was checked. r²SCAN's anharmonic X–H stretches were on average 2.6% from 12 measured ones, some of them on free surfaces. That failed our check, as it did no better between like cases than predicting no change. Against 10 measured levels of dangling bonds at Si and SiC under SiO₂, HSE06 was 0.58 eV off on average (28% of the gap). That failed our check, as it did no better between like cases than predicting no change. On Si its +1/0 levels were on average 0.31 eV too low (28%), and its 0/−1 levels 0.13 eV too high (12%). On SiC those of a C adatom over a second-layer C, which may not be the measured centre, were 2.01 eV too high (62%). Against 46 measured levels of main-group defects in bulk crystals, placed in the middle of such stacks' channels, HSE06 gave a value for 43, and was 0.13 eV off on average (7% of the gap). That missed our marks, but beat predicting no change between like cases. Against 24 measured levels of transition metals placed likewise, HSE06 was 0.18 eV off on average (13% of the gap). That passed our check. Against 9 measured levels in insulators, which are less surely assigned, HSE06 gave a value for 7, and was 0.54 eV off on average (8% of the insulator's calculated gap), mostly too low. That missed our marks, but beat predicting no change between like cases. Against 36 measured valence offsets at insulators, HSE06 was 0.73 eV off on average (36% of their size), mostly too low. That missed our marks, but beat predicting no change between like cases. HSE06's isotropic hyperfine couplings were a median of 22% from 9 measured ones. That missed our marks, but beat predicting no change between like cases."], "members": [{"member": "2 F", "note": "At mid-gap HSE06 has the charge +2 when bare, and 0 with the passivant.", "HSE06": 5.96, "HISS": 6.09, "r²SCAN": 7.37}, {"member": "2 H", "note": "At mid-gap HSE06 has the charge +2 when bare, and +4 with the passivant. In HSE06's charge +4 the passivant has left the vacancy's neighbours, and bonds only to O202 and O107. That charge's energies and levels are those of the open vacancy with the passivant beside it. With the passivant: In r²SCAN charge +4 lies 0.25 eV lower, by its relaxation alone, once the defect has moved to a site nearby, which isn't counted here. With the passivant: In charge +2 the atoms ended in different forms in HSE06 and r²SCAN, so part of their difference is one of structure.", "HSE06": 7.51, "HISS": 7.66, "r²SCAN": 6.94}, {"member": "Cl", "note": "At mid-gap HSE06 has the charge +2 when bare, and +3 with the passivant. With the passivant: In HSE06 these atoms have left their sites in the clean stack, by up to 1.9 Å: in charge +3 and +2, In29. The energies and levels of such a charge include that rearrangement. With the passivant: In charge +2 the atoms ended in different forms in HSE06 and r²SCAN, so part of their difference is one of structure.", "HISS": 0.4, "r²SCAN": 0.64}, {"member": "F", "note": "At mid-gap HSE06 has the charge +2 when bare, and +1 with the passivant.", "HSE06": 3.41, "HISS": 3.48, "r²SCAN": 4.14}, {"member": "H", "note": "At mid-gap HSE06 has the charge +2 when bare, and +3 with the passivant. In HSE06's charge +3 the passivant has left the vacancy's neighbours, and bonds only to O112. That charge's energies and levels are those of the open vacancy with the passivant beside it. With the passivant: In HSE06 these atoms have left their sites in the clean stack, by up to 1.7 Å: in charge +3, In44. The energies and levels of such a charge include that rearrangement. With the passivant: In HSE06's charge +3 the stack has rebonded well beyond the defect, and an atom over 5 Å away has moved by over 1 Å. Its energy and levels include that rearrangement."}, {"member": "N", "note": "At mid-gap HSE06 has the charge +2 when bare, and +5 with the passivant. With the passivant: In HSE06 these atoms have left their sites in the clean stack, by up to 2.1 Å: in charge +5 and +4, N251 and In29; in charge +3, +2 and +1, N251; in charge −1, O220. The energies and levels of such a charge include that rearrangement. With the passivant: In charge +4 and +3 the atoms ended in different forms in HSE06 and r²SCAN, so part of their difference is one of structure. "}, {"member": "NH", "note": "At mid-gap HSE06 has the charge +2 when bare, and +6 with the passivant. In HSE06's charge +6 the group has come apart, as H252 has left it. In HSE06's charge +5 the group has come apart, as H252 has left it. In HSE06's charge +4 the group has come apart, as H252 has left it. In HSE06's charge +1 the group has come apart, as H252 has left it. In HSE06's charge 0 the group has come apart, as H252 has left it. In HSE06's charge +6 the passivated vacancy has moved or spread, by the test that the bare one has. Such a charge's energies and levels include that rearrangement. With the passivant: In HSE06's charge +5 every held start rebonded, so that the defect left the site at which it was made, or spread into the glass. A level to a charge that stayed includes that rearrangement, which needn't be undone when the carrier returns. With the passivant: In HSE06 these atoms have left their sites in the clean stack, by up to 2.2 Å: in charge +6, N251 and O243; in charge +4, N251; in charge +3 and +2, N251 and In44. The energies and levels of such a charge include that rearrangement. With the passivant: In charge +4, +3 and +2 the atoms ended in different forms in HSE06 and r²SCAN, so part of their difference is one of structure. With the passivant: In HSE06's charge +6 and +3 the stack has rebonded well beyond the defect, and an atom over 5 Å away has moved by over 1 Å. Its energy and levels include that rearrangement. "}, {"member": "S", "note": "At mid-gap HSE06 has the charge +2 when bare, and +6 with the passivant. In HSE06's charge +5 the passivant has left the vacancy's neighbours, and bonds only to O112 and O87. That charge's energies and levels are those of the open vacancy with the passivant beside it. With the passivant: In r²SCAN charge +6 lies 2.74 eV lower, by its relaxation alone, once the defect has moved to a site nearby, which isn't counted here. With the passivant: In HSE06 these atoms have left their sites in the clean stack, by up to 2.7 Å: in charge +6 and +5, In29 and In44; in charge +4 and +3, S251, In29 and In44; in charge +2, S251, In44 and O112; in charge +1 and 0, S251 and O220. The energies and levels of such a charge include that rearrangement. With the passivant: In charge +6 the atoms ended in different forms in HSE06 and r²SCAN, so part of their difference is one of structure. With the passivant: In HSE06's charge +6, +5, +4 and +2 the stack has rebonded well beyond the defect, and an atom over 5 Å away has moved by over 1 Å. Its energy and levels include that rearrangement. "}]}, {"quantity": "the energy that passivation takes up, in eV, with atoms exchanged with their elements and the Fermi level at mid-gap in amorphous In₂O₃", "methods_and_checks": ["Plane-wave PAW DFT, with waves that fade out about a cutoff of 510 eV and end at 561, the one k-point (¼, ¼, ¼) and 0.01 eV of Gaussian smearing. The meta-GGA r²SCAN and the screened hybrid HSE06 each relaxed all the atoms, at a fixed lattice. The learned potential PET-MAD proposed the forms. Each defect is in its lowest held charge, and a group such as OH is whole unless a note says otherwise. A layer's band edges are calculated apart, in the same functional on a k-mesh, and lined up by the potential at its inner atoms. They are the bulk material's, and lack a thin layer's confinement, though a monolayer's are those of the lone sheet. A crystal's have r²SCAN's shift from spin–orbit coupling, which nothing else has, and a glass's lie in the tails of its bands. Against 10 measured activation energies of H₂'s reaction with dangling bonds and of the H's loss, with zero-point terms, HSE06 was 0.35 eV off on average (16% of their size). That missed our marks, but beat predicting no change between like cases. The others' mean misses were: HISS 0.36 eV (17%), r²SCAN 0.39 eV (18%). At the Si and Ge of a channel, its barriers counted from H₂ in the gas were on average 0.33 eV too low (21%), and its energies to free an H atom 0.48 eV too high (18%). Some of the measured barriers count from H₂ dissolved in the oxide, which could move that first error by 0.1 eV (6%) either way. Those are all in Si, SiGe, SiC or SiO₂, and no other material's, passivant's or step's energy was checked. r²SCAN's anharmonic X–H stretches were on average 2.6% from 12 measured ones, some of them on free surfaces. That failed our check, as it did no better between like cases than predicting no change. Against 10 measured levels of dangling bonds at Si and SiC under SiO₂, HSE06 was 0.58 eV off on average (28% of the gap). That failed our check, as it did no better between like cases than predicting no change. On Si its +1/0 levels were on average 0.31 eV too low (28%), and its 0/−1 levels 0.13 eV too high (12%). On SiC those of a C adatom over a second-layer C, which may not be the measured centre, were 2.01 eV too high (62%). Against 46 measured levels of main-group defects in bulk crystals, placed in the middle of such stacks' channels, HSE06 gave a value for 43, and was 0.13 eV off on average (7% of the gap). That missed our marks, but beat predicting no change between like cases. Against 24 measured levels of transition metals placed likewise, HSE06 was 0.18 eV off on average (13% of the gap). That passed our check. Against 9 measured levels in insulators, which are less surely assigned, HSE06 gave a value for 7, and was 0.54 eV off on average (8% of the insulator's calculated gap), mostly too low. That missed our marks, but beat predicting no change between like cases. Against 36 measured valence offsets at insulators, HSE06 was 0.73 eV off on average (36% of their size), mostly too low. That missed our marks, but beat predicting no change between like cases. HSE06's isotropic hyperfine couplings were a median of 22% from 9 measured ones. That missed our marks, but beat predicting no change between like cases."], "members": [{"member": "2 F", "note": "At mid-gap HSE06 has the charge +2 when bare, and 0 with the passivant.", "HSE06": -4.41, "HISS": -4.8, "r²SCAN": -5.66}, {"member": "2 H", "note": "At mid-gap HSE06 has the charge +2 when bare, and +4 with the passivant. In HSE06's charge +4 the passivant has left the vacancy's neighbours, and bonds only to O202 and O107. That charge's energies and levels are those of the open vacancy with the passivant beside it. With the passivant: In r²SCAN charge +4 lies 0.25 eV lower, by its relaxation alone, once the defect has moved to a site nearby, which isn't counted here. With the passivant: In charge +2 the atoms ended in different forms in HSE06 and r²SCAN, so part of their difference is one of structure."}, {"member": "2 N in place of 2 O beside it", "note": "At mid-gap HSE06 has the charge +2 when bare, and +6 with the passivant. With the passivant: In HSE06's charge +6 and +5 every held start rebonded, so that the defect left the site at which it was made, or spread into the glass. A level to a charge that stayed includes that rearrangement, which needn't be undone when the carrier returns. With the passivant: In r²SCAN charge +4 lies 1.83 eV lower, by its relaxation alone, once the defect has moved to a site nearby, which isn't counted here. With the passivant: In r²SCAN charge +2 lies 0.20 eV lower, by its relaxation alone, once the defect has moved to a site nearby, which isn't counted here. With the passivant: In HSE06 these atoms have left their sites in the clean stack, by up to 2.0 Å: in charge 0, In44. The energies and levels of such a charge include that rearrangement. With the passivant: In charge +4, +3 and +2 the atoms ended in different forms in HSE06 and r²SCAN, so part of their difference is one of structure. With the passivant: In HSE06's charge 0 the stack has rebonded well beyond the defect, and an atom over 5 Å away has moved by over 1 Å. Its energy and levels include that rearrangement. With the passivant: In HSE06 the far atoms' potential fits the model of charge +6 and +5 poorly, so its correction is less sure.", "r²SCAN": 6.99}, {"member": "Cl", "note": "At mid-gap HSE06 has the charge +2 when bare, and +3 with the passivant. With the passivant: In HSE06 these atoms have left their sites in the clean stack, by up to 1.9 Å: in charge +3 and +2, In29. The energies and levels of such a charge include that rearrangement. With the passivant: In charge +2 the atoms ended in different forms in HSE06 and r²SCAN, so part of their difference is one of structure.", "r²SCAN": 0.65}, {"member": "F", "note": "At mid-gap HSE06 has the charge +2 when bare, and +1 with the passivant.", "HSE06": -2.64, "HISS": -2.83}, {"member": "H", "note": "At mid-gap HSE06 has the charge +2 when bare, and +3 with the passivant. In HSE06's charge +3 the passivant has left the vacancy's neighbours, and bonds only to O112. That charge's energies and levels are those of the open vacancy with the passivant beside it. With the passivant: In HSE06 these atoms have left their sites in the clean stack, by up to 1.7 Å: in charge +3, In44. The energies and levels of such a charge include that rearrangement. With the passivant: In HSE06's charge +3 the stack has rebonded well beyond the defect, and an atom over 5 Å away has moved by over 1 Å. Its energy and levels include that rearrangement."}, {"member": "N", "note": "At mid-gap HSE06 has the charge +2 when bare, and +5 with the passivant. With the passivant: In HSE06 these atoms have left their sites in the clean stack, by up to 2.1 Å: in charge +5 and +4, N251 and In29; in charge +3, +2 and +1, N251; in charge −1, O220. The energies and levels of such a charge include that rearrangement. With the passivant: In charge +4 and +3 the atoms ended in different forms in HSE06 and r²SCAN, so part of their difference is one of structure. "}, {"member": "NH", "note": "At mid-gap HSE06 has the charge +2 when bare, and +6 with the passivant. In HSE06's charge +6 the group has come apart, as H252 has left it. In HSE06's charge +5 the group has come apart, as H252 has left it. In HSE06's charge +4 the group has come apart, as H252 has left it. In HSE06's charge +1 the group has come apart, as H252 has left it. In HSE06's charge 0 the group has come apart, as H252 has left it. In HSE06's charge +6 the passivated vacancy has moved or spread, by the test that the bare one has. Such a charge's energies and levels include that rearrangement. With the passivant: In HSE06's charge +5 every held start rebonded, so that the defect left the site at which it was made, or spread into the glass. A level to a charge that stayed includes that rearrangement, which needn't be undone when the carrier returns. With the passivant: In HSE06 these atoms have left their sites in the clean stack, by up to 2.2 Å: in charge +6, N251 and O243; in charge +4, N251; in charge +3 and +2, N251 and In44. The energies and levels of such a charge include that rearrangement. With the passivant: In charge +4, +3 and +2 the atoms ended in different forms in HSE06 and r²SCAN, so part of their difference is one of structure. With the passivant: In HSE06's charge +6 and +3 the stack has rebonded well beyond the defect, and an atom over 5 Å away has moved by over 1 Å. Its energy and levels include that rearrangement. "}, {"member": "S", "note": "At mid-gap HSE06 has the charge +2 when bare, and +6 with the passivant. In HSE06's charge +5 the passivant has left the vacancy's neighbours, and bonds only to O112 and O87. That charge's energies and levels are those of the open vacancy with the passivant beside it. With the passivant: In r²SCAN charge +6 lies 2.74 eV lower, by its relaxation alone, once the defect has moved to a site nearby, which isn't counted here. With the passivant: In HSE06 these atoms have left their sites in the clean stack, by up to 2.7 Å: in charge +6 and +5, In29 and In44; in charge +4 and +3, S251, In29 and In44; in charge +2, S251, In44 and O112; in charge +1 and 0, S251 and O220. The energies and levels of such a charge include that rearrangement. With the passivant: In charge +6 the atoms ended in different forms in HSE06 and r²SCAN, so part of their difference is one of structure. With the passivant: In HSE06's charge +6, +5, +4 and +2 the stack has rebonded well beyond the defect, and an atom over 5 Å away has moved by over 1 Å. Its energy and levels include that rearrangement. "}]}, {"quantity": "the level +4/+2 with the passivant, in eV over the valence edge of amorphous In₂O₃"}, {"quantity": "the level +6/+5 with the passivant, in eV over the valence edge of amorphous In₂O₃"}, {"quantity": "the level +5/+4 with the passivant, in eV over the valence edge of amorphous In₂O₃"}, {"quantity": "the level +4/+3 with the passivant, in eV over the valence edge of amorphous In₂O₃"}, {"quantity": "the level +3/+2 with the passivant, in eV over the valence edge of amorphous In₂O₃"}, {"quantity": "the level +2/+1 with the passivant, in eV over the valence edge of amorphous In₂O₃"}, {"quantity": "the level +1/0 with the passivant, in eV over the valence edge of amorphous In₂O₃"}]}